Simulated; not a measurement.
{"material": "WS₂ on MoSi₂N₄", "family": "stacked monolayers of unlike semiconductors", "design": {"first": "MoSi2N4", "second": "WS2"}, "what": "The band offsets of one monolayer on another. The barrier for an electron is the second sheet's conduction edge less the first's, and for a hole the first's valence edge less the second's. Where a sheet's two faces are of different elements, the one named last faces the other sheet. A polar sheet's free structure may be given either way up. No sheet's stability was tested. Structures are Cartesian, in Å.", "method": "Each free sheet is relaxed in r²SCAN+rVV10 within its structure type, after a rough relaxation in PBEsol. Its band edges against the vacuum are HSE06's, with r²SCAN's shift by spin–orbit coupling. A slightly strained common cell, relaxed in r²SCAN+rVV10, adds the dipole that joining makes. It stands for a twisted or incommensurate stack, on which the spacing and binding depend. The sheets' mixing of states and screening of each other are left out, as are excitons, and an alloy is one ordered cell. All is in VASP, without spin polarisation.", "check_against_measurements": {"summary": "No barrier for electrons was scored against a measurement in this family. Five between dichalcogenides of Mo, W or Pt were missed by 0.07 eV on average (Baranowski 2017, Li 2021, Catanzaro 2023, Zhao 2024, Zhang 2025). The one that was found for another sheet, from MoS₂ into BN, is converted from two measurements for holes that disagree (Xing 2020, Huberich 2026), and the calculation is 1.3 eV under their mean. The barrier for holes failed its check, mostly through doubtful measurements that it missed by up to 2.8 eV, as from WSe₂ into SnS₂ (Zribi 2019). It was 0.4 to 0.5 eV too small into BN from three dichalcogenides (Ulstrup 2019, Sushko 2020, Magorrian 2022), and 0.4 too large from MoSe₂ into PbI₂ (Xiao 2020). From WS₂ into GaS it is 0.97 eV, against 0.58 for stoichiometric GaS and 0.92 for a sulphur-poor film (Lu 2021). The least change below is a guess from those misses. No binding energy was checked.", "properties": {"barrier for electrons": {"bar": "unchecked", "least_change_taken_as_resolved": "0.6 eV"}}, "failed": {"barrier for holes": "an error in a change of 1.12 eV, against a bar of 0.35 and 1.07 for predicting no change, mostly through three doubtful measurements among nine"}}, "caution": "Some of these results are doubtful; see the notes after them.", "first": {"name": "MoSi2N4", "formula": "MoSi2N4", "structure_type": "seven planes, like MoSi₂N₄", "edges_against_the_facing_vacuum_eV": {"r2SCAN": {"valence": -5.444, "conduction": -3.516}, "HSE06": {"valence": -5.892, "conduction": -3.493}, "HSE06_with_spin_orbit_shift": {"valence": -5.893, "conduction": -3.497}}, "edges_in_this_cell's_zone": ["Γ", "K"], "gap_eV": 2.396, "least_direct_gap_eV": 2.538, "vacuum_rise_from_far_to_facing_side_eV": -0.0, "before_relaxing": {"symbols": ["N", "Si", "N", "Mo", "N", "Si", "N"], "cell": [[2.9484, 0.0, 0.0], [-1.4742, 2.553389, 0.0], [0.0, 0.0, 21.283563]], "positions": [[1.4742, 0.85113, 7.0], [0.0, 1.70226, 7.643982], [0.0, 1.70226, 9.463982], [0.0, 0.0, 10.641782], [0.0, 1.70226, 11.819581], [0.0, 1.70226, 13.639581], [1.4742, 0.85113, 14.283563]]}, "relaxed": {"symbols": ["N", "Si", "N", "Mo", "N", "Si", "N"], "cell": [[2.891217, 0.0, 0.0], [-1.445609, 2.503867, 0.0], [0.0, 0.0, 20.957404]], "positions": [[1.445609, 0.834622, 7.0], [0.0, 1.669245, 7.495911], [0.0, 1.669245, 9.231317], [0.0, -0.0, 10.478702], [0.0, 1.669245, 11.726088], [0.0, 1.669245, 13.461494], [1.445609, 0.834622, 13.957404]]}}, "second": {"name": "WS2", "formula": "WS2", "structure_type": "trigonal prisms, like MoS₂", "edges_against_the_facing_vacuum_eV": {"r2SCAN": {"valence": -5.894, "conduction": -3.929}, "HSE06": {"valence": -6.093, "conduction": -3.777}, "HSE06_with_spin_orbit_shift": {"valence": -5.878, "conduction": -3.834}}, "edges_in_this_cell's_zone": ["K", "K"], "gap_eV": 2.044, "least_direct_gap_eV": 2.044, "vacuum_rise_from_far_to_facing_side_eV": -0.0, "before_relaxing": {"symbols": ["S", "W", "S"], "cell": [[3.1702, 0.0, 0.0], [-1.5851, 2.745474, 0.0], [0.0, 0.0, 17.166287]], "positions": [[0.0, 1.830316, 7.0], [0.0, 0.0, 8.583144], [0.0, 1.830316, 10.166287]]}, "relaxed": {"symbols": ["S", "W", "S"], "cell": [[3.173337, 0.0, 0.0], [-1.586668, 2.74819, 0.0], [0.0, 0.0, 17.126216]], "positions": [[-0.0, 1.832127, 7.0], [-0.0, 0.0, 8.563108], [-0.0, 1.832127, 10.126216]]}}, "alignment": "type I, with both carriers lowest in WS₂", "barriers_from_first_into_second_eV": {"electron": -0.216, "hole": -0.136}, "stack": {"principal_strains": [[-0.0244, -0.0244], [0.0264, 0.0264]], "spacing_A": 3.297, "rigid_binding_meV_per_A2": 19.58, "rise_of_second_sheet_by_the_dipole_eV": 0.121, "before_relaxing": {"symbols": ["N", "Si", "N", "Mo", "N", "Si", "N", "N", "Si", "N", "Mo", "N", "Si", "N", "N", "Si", "N", "Mo", "N", "Si", "N", "N", "Si", "N", "Mo", "N", "Si", "N", "S", "W", "S", "S", "W", "S", "S", "W", "S"], "cell": [[5.641221, 0.0, 0.0], [-2.82061, 4.88544, 0.0], [0.0, 0.0, 27.27862]], "positions": [[1.410306, 0.81424, 7.0], [0.0, 1.62848, 7.495911], [0.0, 1.62848, 9.231317], [0.0, 0.0, 10.478702], [0.0, 1.62848, 11.726088], [0.0, 1.62848, 13.461494], [1.410306, 0.81424, 13.957404], [1e-06, 3.25696, 7.0], [-1.410305, 4.0712, 7.495911], [-1.410305, 4.0712, 9.231317], [-1.410305, 2.44272, 10.478702], [-1.410305, 4.0712, 11.726088], [-1.410305, 4.0712, 13.461494], [1e-06, 3.25696, 13.957404], [4.230916, 0.81424, 7.0], [2.820611, 1.62848, 7.495911], [2.820611, 1.62848, 9.231317], [2.82061, 0.0, 10.478702], [2.820611, 1.62848, 11.726088], [2.820611, 1.62848, 13.461494], [4.230916, 0.81424, 13.957404], [2.820611, 3.25696, 7.0], [1.410305, 4.0712, 7.495911], [1.410305, 4.0712, 9.231317], [1.410305, 2.44272, 10.478702], [1.410305, 4.0712, 11.726088], [1.410305, 4.0712, 13.461494], [2.820611, 3.25696, 13.957404], [1.250204, 1.79848, 20.27862], [0.31, 3.42696, 18.715512], [1.250204, 1.79848, 17.152404], [4.070814, 0.17, 20.27862], [3.13061, 1.79848, 18.715512], [4.070814, 0.17, 17.152404], [-1.570406, 3.42696, 20.27862], [0.31, 0.17, 18.715512], [-1.570406, 3.42696, 17.152404]]}, "relaxed": {"symbols": ["N", "Si", "N", "Mo", "N", "Si", "N", "N", "Si", "N", "Mo", "N", "Si", "N", "N", "Si", "N", "Mo", "N", "Si", "N", "N", "Si", "N", "Mo", "N", "Si", "N", "S", "W", "S", "S", "W", "S", "S", "W", "S"], "cell": [[5.641221, 0.0, 0.0], [-2.82061, 4.88544, 0.0], [0.0, 0.0, 27.417488]], "positions": [[1.410259, 0.814331, 7.000059], [-0.000158, 1.628662, 7.526036], [-4.7e-05, 1.628453, 9.258414], [5.3e-05, 7.6e-05, 10.527677], [0.001027, 1.629558, 11.795367], [0.002027, 1.629514, 13.524856], [1.410754, 0.812456, 14.049067], [-5.3e-05, 3.257104, 7.000048], [-1.410483, 4.071408, 7.526091], [-1.410489, 4.071297, 9.258602], [-1.410282, 2.442763, 10.527035], [-1.410377, 4.070095, 11.796949], [-1.410649, 4.068854, 13.527514], [0.001019, 3.257059, 14.053877], [4.230874, 0.814361, 7.000102], [2.820486, 1.628681, 7.525981], [2.820563, 1.6285, 9.258297], [2.820318, 3e-05, 10.527425], [2.819749, 1.629229, 11.795], [2.819363, 1.629097, 13.524186], [4.231388, 0.816878, 14.044615], [2.82056, 3.257107, 7.0], [1.410164, 4.071448, 7.526044], [1.410248, 4.071741, 9.258509], [1.410285, 2.44313, 10.526488], [1.409892, 4.071162, 11.796022], [1.409694, 4.072776, 13.526052], [2.818585, 3.256685, 14.051864], [1.251288, 1.796782, 20.417488], [0.309709, 3.426006, 18.885201], [1.248182, 1.802576, 17.346315], [4.071433, 0.170798, 20.417351], [3.130847, 1.798261, 18.880021], [4.069131, 0.163814, 17.34866], [-1.572032, 3.426388, 20.417012], [0.310734, 0.169361, 18.880683], [-1.565505, 3.427559, 17.344216]]}}, "notes_on_the_results": {"warnings": ["One barrier is too near zero for this method to settle the type of alignment."]}, "run_times": ["r²SCAN+rVV10 relaxation of a free sheet in VASP, on 11×11 k-points (7 atoms): 274 s on 16 vCPUs (AMD EPYC).", "r²SCAN and HSE06 bands of a free sheet in VASP, on 18×18 k-points, 2 runs (3 to 7 atoms): 328 to 652 s each on 16 vCPUs (AMD EPYC).", "r²SCAN bands of a free sheet with spin–orbit coupling in VASP, on 36×36 k-points, 2 runs (3 to 7 atoms): 400 to 865 s each on 16 vCPUs (AMD EPYC).", "r²SCAN+rVV10 relaxation of a free sheet in VASP, on 10×10 k-points (3 atoms): 177 s on 16 vCPUs (AMD EPYC).", "r²SCAN+rVV10 search for the stack's spacing in VASP, on 4×4 k-points (37 atoms): 461 s on 16 vCPUs (Intel Xeon).", "r²SCAN+rVV10 relaxation of the stack in VASP, on 4×4 k-points (37 atoms): 1,151 s on 16 vCPUs (Intel Xeon).", "r²SCAN+rVV10 energy and dipole of the stack in VASP, on 4×4 k-points (37 atoms): 331 s on 16 vCPUs (AMD EPYC).", "r²SCAN+rVV10 energy and dipole of the stack's lower sheet in VASP, on 4×4 k-points (28 atoms): 292 s on 16 vCPUs (AMD EPYC).", "r²SCAN+rVV10 energy and dipole of the stack's upper sheet in VASP, on 4×4 k-points (9 atoms): 140 s on 16 vCPUs (AMD EPYC)."]}